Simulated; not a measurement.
{"formula": "TlAgSe", "space_group": "Pnma", "property": "surface energy and band edges", "of": {"face": "(1 0 0)", "termination": "half a plane of Tl, with AgSe at 1.52 Å, AgSe at 2.75 Å and 2 Tl at 4.24 Å beneath it as cut"}, "method": {"name": "r²SCAN on a slab, with HSE06 for the band edges that are marked so", "program": "dft", "known_error": "In our tests on ten faces, ionisation energies were on average 0.4 eV off in HSE06 and 0.8 in r²SCAN, and up to 1.1 and 1.7 too low (MgO), and seven faces' affinities 0.3 and 0.4 eV off on average, and up to 0.9 and 1.2; the surface energy is untested."}, "notes": ["The cut leaves half of one plane on each side, and a face that ends in a whole plane can have very different values.", "The slab is bare and stoichiometric. A learned potential (PET-OMat) chose its cut and starting positions, from which r²SCAN relaxed it, with its middle held. A reconstruction may have been missed.", "The remaining notes are on the crystal's structure and ground state.", "r²SCAN puts Cu's and Ag's filled d levels too high, so such a compound's gap is typically 0.6 to 1.1 eV too narrow, and can close.", "With spin–orbit coupling a gap in r²SCAN is usually too narrow, so it needn't be nearer the real one than the gap without."], "values": {"surface_energy_J_per_m2": 0.24, "ionisation_energy_eV": 4.13, "electron_affinity_eV": 3.22, "ionisation_energy_hse06_eV": 4.31, "electron_affinity_hse06_eV": 3.16, "gap_at_face_eV": 0.91, "tensile_surface_stress_averaged_over_directions_N_per_m": 0.6, "outer_atoms_move_out_from_slab_middle_A": {"Tl": -0.24}}, "structure": {"cell": {"a": 8.419, "b": 4.67, "c": 7.559}, "sites": [["Tl", "4c", 0.0035, 0.25, 0.181], ["Ag", "4c", 0.3268, 0.25, 0.9155], ["Se", "4c", 0.1812, 0.25, 0.6016]], "relaxed_in": "r²SCAN", "starting_structure": "a calculated one from the Materials Project", "slab": {"atoms": 36, "thickness_A": 25.3, "surface_cell": {"a": 4.67, "b": 7.56, "gamma": 90.0}}}, "ground_state": {"method": "r²SCAN", "program": "dft", "energy_above_hull_meV_per_atom": 0, "magnetic_order": "none"}, "notes_on_the_results": {"notes": ["The cut breaks 17.0 Tl–Se (3.51 to 3.59 Å) and 5.7 Ag–Se (2.99 Å) bonds per nm², besides 17.0 Tl–Ag (3.26 to 3.38 Å) and 5.7 Tl–Tl (3.60 Å) contacts, for the two new faces together.", "The values leave out spin–orbit coupling, which takes the crystal's gap from 0.91 to 0.75 eV, and can move both band edges."]}, "run_times": {"this_property": ["The learned potential PET-OMat, first guess at the structure, which DFT may not use (12 atoms): 9 s on 4 vCPUs (AMD EPYC).", "The learned potential PET-OMat, screening and relaxations of candidate slabs, 3 runs (at most 128 atoms): from 74 s (1 face) to 8.1 min (15 faces) on 16 vCPUs (AMD EPYC), summing to 11 min.", "r²SCAN relaxation in a fixed cell, 6 runs (cell with vacuum): from 12 s (36 atoms, 15 k-points, 2 steps) to 29 s (36 atoms, 15 k-points, 6 steps) on 16 vCPUs (AMD EPYC), summing to 1.8 min.", "r²SCAN single point, 4 runs (cell with vacuum): from 15 s to 31 s (both of those: 36 atoms, 24 k-points) on 16 vCPUs, summing to 96 s.", "r²SCAN single point, 7 runs: from 18 s (12 atoms, 108 k-points) to 2.1 min (24 atoms, 24 k-points, cell with vacuum) on 4 vCPUs (Intel Xeon), summing to 5.7 min.", "r²SCAN single point with band energies, 2 runs (36 atoms, 24 k-points, bands at 22 k-points, cell with vacuum): 28 to 47 s each on 16 vCPUs (AMD EPYC).", "r²SCAN single point with band energies, 2 runs (12 atoms, bands at 1 k-point): 12 s (54 k-points) and 15 s (72 k-points) on 4 vCPUs (Intel Xeon).", "HSE06 single point with band energies (12 atoms, 54 k-points, bands at 6 k-points): 67 s on 16 vCPUs (Intel Xeon).", "HSE06 single point (12 atoms, 54 k-points): 97 s on 16 vCPUs (AMD EPYC).", "HSE06 single point, 2 runs (24 atoms, cell with vacuum): 99 s (12 k-points) and 2.5 min (8 k-points) on 16 vCPUs (Intel Xeon).", "Together these used 6.3 vCPU-hours.", "These runs were for 4 cuts of its faces together."]}}